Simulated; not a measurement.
{"formula": "Sc3Ru", "space_group": "Pnma", "property": "relaxed structure and formation energy", "method": {"name": "r²SCAN", "program": "dft", "known_error": "On alloys and other crystals with few anions or none in our tests, it missed measured formation enthalpies by 0.05 eV per atom and volumes by 1.5% on average. Its competing phases and elements may have used any of our builds. Put on one zero, their energies agreed within 0.13 meV per atom in nine of ten, but about one magnetic run in fifty ended in another state."}, "notes": ["A learned potential took the relaxation's first steps, and DFT finished it. No distortion of lower symmetry was looked for, except any that an order of spins or orbitals brings, so the crystal may be unstable against one.", "The hull is built from a list of measured and predicted phases of these elements, in the same method. Most of those were relaxed by a learned potential and then loosely by DFT, which in a few left the potential's cell as it was.", "In our tests the cohesive energies of 22 transition metals missed by 0.4 eV per atom on average, and a compound carries its elements' errors in proportion.", "The states at the Fermi level are averaged over about 0.1 eV.", "A label such as Sc1 counts that element's sites, in the structure's order.", "The formation energy is relative to hcp Sc (ferromagnetic in r²SCAN, unlike the real metal; the moments lower that metal by about 40 meV per Sc atom) and hcp Ru."], "structure": {"cell": {"a": 6.83, "b": 8.431, "c": 5.89}, "sites": [["Sc", "4c", 0.0405, 0.25, 0.1173], ["Sc", "8d", 0.1786, 0.0613, 0.669], ["Ru", "4c", 0.3877, 0.25, 0.968]], "relaxed_in": "r²SCAN", "before_relaxation": {"source": "a calculated one from the Alexandria database", "space_group": "Pnma", "cell": {"a": 6.864, "b": 8.429, "c": 5.883}, "sites": [["Sc", "4c", 0.0369, 0.25, 0.116], ["Sc", "8d", 0.179, 0.0601, 0.6676], ["Ru", "4c", 0.3865, 0.25, 0.9656]]}}, "values": {"formation_energy_eV_per_atom": -0.373, "energy_above_hull_meV_per_atom": 12, "cohesive_energy_eV_per_atom": 4.97, "band_gap_eV": 0.0, "states_at_fermi_level_per_eV_per_atom": 0.68, "unenhanced_sommerfeld_coefficient_mJ_per_K2_per_mol_of_atoms": 1.61, "density_g_per_cm3": 4.62, "volume_Å3_per_atom": 21.2, "magnetic_order": "none", "dimensions_of_bonding": 3, "is_polar": false, "nearest_neighbours_Å": {"Sc–Ru": 2.53}, "neighbours": {"Sc1": "2 Ru at 2.53 and 2.66 Å (133° apart) and 8 Sc (2 at 3.22, 4 at 3.27 and 2 at 3.39 Å)", "Sc2": "3 Ru (1 at 2.67, 1 at 2.77 and 1 at 2.91 Å) and 10 Sc at 3.18 to 3.55 Å", "Ru": "8 Sc at 2.53 to 2.91 Å"}, "lowest_mixture_of_other_formulas": [{"formula": "Sc11Ru4", "space_group": "Fm-3m", "share_of_atoms": 0.938, "formation_energy_eV_per_atom": -0.411, "structure_is_from": "the Materials Project"}, {"formula": "Sc", "share_of_atoms": 0.062}], "energy_above_that_mixture_meV_per_atom": 12}, "notes_on_the_results": {"notes": ["Learned potentials relaxed some other structures of this formula and put them higher, and DFT didn't calculate them. The nearest is in space group P6_3/mmc, and is estimated to lie about 155 meV per atom higher.", "The relaxed crystal is itself among the listed phases, one built by analogy with a form of Lu₃Ru.", "No lower state came from starting with parallel spins."]}, "run_times": {"relaxation_and_ground_state": ["The learned potential PET-MAD, first guess at the structure, which DFT may not use (16 atoms): 12 s on 4 vCPUs (AMD EPYC).", "r²SCAN single point, 2 runs (16 atoms): 19 s (96 k-points, light settings) and 31 s (36 k-points, spin-polarised) on 4 vCPUs (Intel Xeon).", "r²SCAN single point, 3 runs (16 atoms): from 8 s (252 k-points) to 16 s (96 k-points, spin-polarised, light settings) on 16 vCPUs, summing to 36 s.", "r²SCAN relaxation (16 atoms, 120 k-points, 6 steps): 13 s on 16 vCPUs (AMD EPYC).", "r²SCAN single point with band energies (16 atoms, 144 k-points, bands at 145 k-points): 13 s on 16 vCPUs (AMD EPYC).", "Together these used 21 vCPU-minutes."]}}